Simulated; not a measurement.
{"material": "amorphous Si₇₀N₃₀ at 2.268 g/cm³", "family": "covalent amorphous films", "design": {"base": "Si", "second": "N", "second_percent": 30, "third": null, "third_percent": 0, "fourth": null, "fourth_percent": 0, "packing": 87}, "nominal_atomic_percent": {"N": 30.0, "Si": 70.0}, "method": "One cell of this glass, which learned potentials quenched from the melt and DFT then relaxed. One cell's values scatter about the glass's. Springs hindered gas molecules from forming while it was hot, and where there is Si they also hinder any O from bonding to C or H. The density is an input. So fast a quench leaves far more dangling bonds than a real film has, and the composition may really crystallise or unmix. VASP then calculated the cells in r²SCAN+rVV10 at one k-point, without spin. A cell counts as relaxed if no force is over 0.15 eV/Å. A learned potential proposes how the ions follow a strain or a field, and directions in which it slides are pinned. That can leave one cell's modulus a fifth too high. The moduli are Voigt's averages, an upper bound. Neighbours are counted within 0.4 Å of the sum of their covalent radii but not across four-membered rings, and their means are over the atoms other than hydrogen. The mean bond length averages each kind of bond's median, and leaves out bonds to hydrogen. The formation energy is from the elements' crystals and molecules, whose runs had their own cutoff and k-meshes, with no correction. The electrons' responses are plain r²SCAN's. The spectrum is of independent electrons on a finer mesh, with the empty bands raised by HSE06's shift. The index is at 633 nm, from ε∞ in a finite field, with that spectrum's dispersion. A defect's absorption can pull a cell's index below √ε∞.", "check_against_measurements": {"summary": "Against measurements on deposited films, at their measured densities, this method's mean error, and its root-mean-square error in a change, were: Young's modulus 15% high and 31% (9 cases, and 4 with no value); index 31% high and 76% (10 cases, and 7 with no value); dielectric constant κ 4% low and 23% (13 cases, and 1 with no value). Over amorphous materials of all sorts, they were 1% high and 2% for 50 bond lengths, and 1% high and 13% for 53 coordination numbers. The index did no better than predicting no change. No formation energy or thermal conductivity was compared.", "properties": {"Young's modulus": {"bar": "missed, with an error in a change of 31%, against a bar of 22% and 143% for predicting no change", "least_change_taken_as_resolved": "37%"}, "dielectric constant κ": {"bar": "missed, with an error in a change of 23%, against a bar of 15% and 40% for predicting no change", "least_change_taken_as_resolved": "27%"}, "mean bond length": {"bar": "missed, with an error in a change of 2.7% among films, against a bar of 2% and 22% for predicting no change", "least_change_taken_as_resolved": "4%"}, "mean coordination number": {"bar": "missed, with an error in a change of 13% (15% among films), against a bar of 10% and 69% for predicting no change", "least_change_taken_as_resolved": "17%"}}, "failed": {"refractive index": "an error in a change of 76%, against a bar of 3.5% and 18% for predicting no change"}}, "atoms_in_the_cell": {"N": 30, "Si": 70}, "density_g_per_cm3": 2.268, "youngs_modulus_gpa": 111.297, "mean_coordination": 3.58, "mean_bond_length_angstrom": 2.083, "formation_energy_ev_per_atom": -0.309, "pressure_gpa": -4.676, "bulk_modulus_gpa": 60.552, "shear_modulus_gpa": 46.62, "failures": [], "structure_from_the_learned_potential": {"cubic_cell_side_angstrom": 12.044, "positions_angstrom": {"N": [[3.699, 6.334, 2.34], [1.162, 6.473, 1.322], [10.928, 11.916, 3.861], [11.514, 4.821, 11.918], [4.846, 8.675, 1.095], [11.002, 5.418, 2.633], [0.974, 11.122, 2.044], [5.111, 11.394, 1.838], [1.062, 6.714, 4.057], [9.167, 5.763, 0.603], [10.119, 10.705, 1.43], [6.687, 6.224, 5.538], [1.187, 6.609, 10.557], [7.457, 9.772, 1.246], [1.319, 9.027, 0.142], [8.988, 9.764, 4.3], [6.894, 7.148, 0.254], [10.428, 10.933, 6.509], [8.372, 0.377, 5.096], [1.176, 3.715, 1.68], [2.145, 8.653, 2.831], [11.564, 9.261, 3.456], [8.333, 5.57, 3.386], [8.387, 6.105, 10.046], [9.163, 8.567, 11.459], [9.511, 7.962, 2.179], [10.417, 7.16, 4.71], [8.838, 2.672, 3.269], [7.877, 0.277, 2.232], [6.783, 8.047, 3.237]], "Si": [[6.438, 4.457, 5.73], [11.378, 7.957, 7.57], [1.642, 2.25, 7.743], [8.732, 4.328, 9.982], [11.739, 11.782, 10.412], [9.683, 11.277, 4.944], [10.052, 8.524, 3.739], [10.582, 4.248, 5.866], [9.243, 0.249, 1.085], [2.01, 9.826, 1.537], [0.313, 0.659, 4.689], [6.803, 6.398, 3.785], [4.997, 1.449, 10.295], [9.324, 11.935, 10.605], [7.814, 1.305, 3.658], [9.9, 2.472, 1.803], [0.843, 7.846, 9.359], [4.969, 5.203, 2.812], [9.862, 4.272, 0.013], [9.465, 6.199, 2.214], [11.565, 5.929, 4.213], [8.629, 1.267, 8.627], [10.045, 3.298, 8.217], [5.344, 1.001, 6.387], [0.136, 3.187, 9.325], [5.429, 1.724, 4.134], [8.597, 4.074, 4.325], [4.809, 11.047, 10.45], [11.418, 10.765, 2.619], [1.033, 0.078, 8.451], [5.988, 3.938, 1.042], [0.167, 5.107, 1.418], [5.677, 5.894, 11.852], [5.155, 5.766, 9.442], [0.943, 8.502, 4.083], [7.212, 9.548, 4.14], [0.67, 2.864, 5.585], [4.092, 2.16, 8.09], [4.261, 10.286, 0.776], [0.396, 1.787, 11.321], [2.076, 3.363, 0.128], [2.131, 6.885, 2.695], [7.521, 0.168, 6.648], [6.438, 9.436, 9.111], [4.472, 3.798, 4.599], [8.467, 6.919, 11.584], [6.496, 8.341, 1.465], [2.652, 8.703, 8.072], [0.982, 9.819, 10.671], [4.192, 0.832, 2.259], [0.153, 11.19, 6.524], [6.999, 2.687, 9.556], [4.776, 7.818, 8.47], [8.757, 9.676, 10.058], [1.762, 7.348, 12.032], [0.774, 4.896, 10.758], [7.385, 9.602, 6.8], [7.682, 7.105, 6.668], [1.668, 0.577, 2.692], [9.712, 9.693, 7.603], [9.972, 6.568, 6.311], [7.19, 6.791, 8.946], [6.768, 11.016, 2.283], [5.72, 3.906, 7.983], [9.159, 9.278, 1.043], [3.994, 7.164, 0.77], [2.737, 10.702, 9.336], [0.242, 2.226, 1.646], [4.267, 2.451, 0.371], [1.081, 9.059, 6.339]]}}, "structure_relaxed_by_dft": {"cubic_cell_side_angstrom": 12.044, "positions_angstrom": {"N": [[3.664, 6.319, 2.338], [1.145, 6.498, 1.32], [10.949, 11.904, 3.846], [11.531, 4.85, 11.907], [4.833, 8.657, 1.078], [10.982, 5.445, 2.617], [0.969, 11.113, 2.011], [5.122, 11.379, 1.812], [1.014, 6.743, 4.05], [9.184, 5.774, 0.542], [10.102, 10.699, 1.395], [6.727, 6.197, 5.514], [1.18, 6.644, 10.552], [7.443, 9.762, 1.236], [1.322, 9.024, 0.13], [8.987, 9.783, 4.282], [6.889, 7.118, 0.299], [10.453, 10.936, 6.487], [8.396, 0.401, 5.075], [1.174, 3.733, 1.68], [2.132, 8.666, 2.825], [11.55, 9.254, 3.426], [8.308, 5.565, 3.322], [8.197, 6.033, 10.025], [9.111, 8.541, 11.422], [9.491, 7.964, 2.157], [10.356, 7.181, 4.713], [8.835, 2.669, 3.224], [7.882, 0.264, 2.207], [6.774, 8.065, 3.257]], "Si": [[6.511, 4.417, 5.707], [11.425, 8.013, 7.549], [1.723, 2.29, 7.792], [8.724, 4.303, 9.985], [11.798, 11.809, 10.411], [9.696, 11.284, 4.929], [10.029, 8.537, 3.712], [10.576, 4.26, 5.82], [9.236, 0.243, 1.044], [2.022, 9.826, 1.516], [0.349, 0.603, 4.656], [6.79, 6.403, 3.761], [5.008, 1.519, 10.316], [9.381, 11.895, 10.576], [7.811, 1.299, 3.628], [9.898, 2.469, 1.766], [0.928, 7.88, 9.323], [4.948, 5.213, 2.804], [9.894, 4.28, 12.029], [9.447, 6.206, 2.164], [11.512, 5.98, 4.188], [8.69, 1.251, 8.619], [10.083, 3.286, 8.218], [5.344, 1.02, 6.379], [0.164, 3.208, 9.319], [5.439, 1.693, 4.105], [8.604, 4.084, 4.258], [4.819, 11.122, 10.419], [11.406, 10.755, 2.584], [1.093, 0.092, 8.44], [5.993, 3.899, 1.12], [0.167, 5.13, 1.419], [5.692, 5.85, 11.924], [4.738, 5.615, 9.712], [0.938, 8.544, 4.088], [7.214, 9.56, 4.174], [0.62, 2.786, 5.669], [4.19, 2.271, 8.105], [4.277, 10.273, 0.734], [0.398, 1.829, 11.328], [2.084, 3.406, 0.123], [2.109, 6.902, 2.697], [7.54, 0.315, 6.63], [6.397, 9.616, 9.177], [4.514, 3.792, 4.621], [8.407, 6.899, 11.536], [6.482, 8.333, 1.472], [2.816, 8.665, 8.057], [1.007, 9.844, 10.664], [4.201, 0.81, 2.23], [0.185, 11.19, 6.528], [7.074, 2.625, 9.615], [4.806, 7.839, 9.139], [8.721, 9.657, 10.039], [1.763, 7.353, 12.031], [0.78, 4.936, 10.743], [7.344, 9.635, 6.831], [7.634, 7.045, 6.735], [1.674, 0.564, 2.646], [9.692, 9.71, 7.573], [9.986, 6.611, 6.345], [6.885, 6.253, 8.838], [6.769, 11.001, 2.28], [5.996, 3.971, 8.014], [9.135, 9.265, 1.012], [3.983, 7.137, 0.761], [2.769, 10.691, 9.312], [0.234, 2.242, 1.655], [4.259, 2.481, 0.403], [1.171, 9.064, 6.335]]}}, "run_times": ["melt and quenches on learned NEPs in LAMMPS, and an anneal on PET-MAD-S 1.6, 6 runs (100 atoms): 3,555 to 4,152 s each on 4 vCPUs (AMD EPYC).", "r²SCAN+rVV10 relaxation in VASP, 6 runs (100 atoms): 498 to 1,615 s each on 16 vCPUs (AMD EPYC, Intel Xeon).", "r²SCAN response to a field in VASP, 3 runs (100 atoms): 1,474 to 1,854 s each on 16 vCPUs (AMD EPYC).", "r²SCAN response to a field in VASP (again, by damped steps, as the Born charges had missed their sum rule) (100 atoms): 4,350 s on 16 vCPUs (Intel Xeon).", "r²SCAN+rVV10 force constants in VASP, 3 runs (100 atoms): 439 to 1,104 s each on 16 vCPUs (AMD EPYC, Intel Xeon).", "r²SCAN+rVV10 elastic constants in VASP, 6 runs (100 atoms): 994 to 1,419 s each on 16 vCPUs (AMD EPYC, Intel Xeon).", "HSE06 levels in VASP, 4 runs (100 atoms): 92 to 239 s each on 16 vCPUs (AMD EPYC).", "r²SCAN optical spectrum in VASP, 4 runs (100 atoms): 494 to 1,106 s each on 16 vCPUs (AMD EPYC, Intel Xeon).", "r²SCAN response to a field in VASP, with no result: 65 s on 16 vCPUs (AMD EPYC)."]}